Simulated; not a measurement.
{"formula": "CuBSe2", "space_group": "I-42d", "property": "infrared spectrum", "method": {"name": "r²SCAN, from the harmonic vibrations at Γ and the Born charges", "program": "dft", "known_error": "In our tests of r²SCAN on 200 measured infrared and Raman lines of 41 crystals, half of the frequencies were within 1.6% and nine in ten within 7%, soft ones worst, but no intensity was compared with a measurement."}, "notes": ["By symmetry, the optical modes are A1 + 3B1, seen in Raman spectra alone; 3B2 + 6E, seen in both Raman and infrared spectra; and 2A2, seen in neither.", "The lines are at their harmonic, transverse frequencies. Stability away from Γ wasn't calculated. Only some are described one by one, mostly the strongest. Intensities are areas, averaged over directions and for a mole of the formula as it's written. A relative one has the largest as 100. Brackets give the direction of the field that is absorbed. Only the main shares of the kinetic energy are given. A line with no motion named may still stretch bonds.", "The remaining notes are on the crystal's structure and ground state.", "r²SCAN puts Cu's and Ag's filled d levels too high, so such a compound's gap is typically 0.6 to 1.1 eV too narrow, and can close."], "values": {"infrared_active_lines": 9, "strongest_line_cm-1": 579, "its_intensity_km_per_mol": 416, "total_intensity_km_per_mol": 881, "highest_polar_longitudinal_frequency_cm-1": 595, "lines": [{"frequency_cm-1": 78, "symmetry": "E (⊥ c)", "relative_intensity": 0, "raman_active": true, "kinetic_energy": "Cu 58%, Se 41%"}, {"frequency_cm-1": 160, "symmetry": "E (⊥ c)", "relative_intensity": 5, "raman_active": true, "kinetic_energy": "Cu 54%, Se 43%"}, {"frequency_cm-1": 480, "symmetry": "B2 (∥ c)", "relative_intensity": 80, "raman_active": true, "kinetic_energy": "B 88%", "motion": "stretches B–Se"}, {"frequency_cm-1": 510, "symmetry": "E (⊥ c)", "relative_intensity": 23, "raman_active": true, "kinetic_energy": "B 95%", "motion": "stretches B–Se"}, {"frequency_cm-1": 579, "symmetry": "E (⊥ c)", "relative_intensity": 100, "raman_active": true, "kinetic_energy": "B 94%", "motion": "stretches B–Se"}], "all_absorbing_lines_cm-1": [78, 133, 160, 214, 217, 231, 480, 510, 579], "their_relative_intensities": [0, 0, 5, 0, 2, 1, 80, 23, 100]}, "structure": {"cell": {"a": 5.287, "c": 9.67}, "sites": [["Cu", "4a", 0, 0, 0], ["B", "4b", 0, 0, 0.5], ["Se", "8d", 0.2964, 0.25, 0.125]], "relaxed_in": "r²SCAN", "starting_structure": "a calculated one from the Materials Project"}, "ground_state": {"method": "r²SCAN", "program": "dft", "energy_above_hull_meV_per_atom": 42, "magnetic_order": "none"}, "notes_on_the_results": {"notes": ["The Born charges, as means over directions and each element's atoms, are 0.68 for Cu, 1.65 for B and −1.17 for Se."]}, "run_times": {"this_property": ["r²SCAN DFPT Γ-point phonons, permittivity and Born charges with their ground state (8 atoms, 5×5×5 k-mesh, 6×6×6 k-mesh for the field's response in a reduced basis): 3.0 min on 16 vCPUs (Intel Xeon)."]}}